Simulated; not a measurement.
{"formula": "MoN2F4", "space_group": "P-1", "property": "electronic permittivity and Born charges", "method": {"name": "HSE06 perturbation theory, with the ions held, on the structure from r²SCAN+U+rVV10 (U = 2.7 eV on Mo), in its magnetic order", "program": "dft", "known_error": "In our tests of HSE06 on 15 magnetic insulators, beside four in which it gave no value or didn't finish, the electronic permittivity was typically 6% from the measured one, and no crystal's mean error was much over 10%, except in two compounds of Eu, whose values were 20 and 51% too high, but no tested crystal was made of layers or chains or had a moment on a 4d or 5d metal."}, "notes": ["The indices and the reflectance, at normal incidence, hold well below the gap and above the vibrations, and the polarisability is by Clausius and Mossotti's relation. A single permittivity is a mean over directions, and the single index and the reflectance follow from the mean electronic permittivity. The principal indices are listed lowest first, and the birefringence is their spread.", "Tensors have x along a and y in the plane of a and b, and a Born tensor is that of the atom at its site's listed position, with a row for each direction of the field. An element's sites are numbered in the structure's order.", "The structure's stability wasn't tested in HSE06.", "The remaining notes are on the crystal's structure and ground state.", "r²SCAN+U+rVV10 can choose the wrong magnetic order, or give one to a crystal that really has none."], "caution": "The crystal's structure or ground state is in some doubt; see the notes after the results.", "structure": {"cell": {"a": 3.276, "b": 4.461, "c": 8.276, "alpha": 114.96, "beta": 91.38, "gamma": 91.27}, "sites": [["Mo", "1a", 0, 0, 0], ["N", "2i", 0.5389, 0.1103, 0.4897], ["F", "2i", -0.0034, 0.7877, 0.1535], ["F", "2i", 0.4999, 0.7358, 0.8681]], "relaxed_in": "r²SCAN+U+rVV10 (U = 2.7 eV on Mo)", "starting_structure": "a calculated one from the Alexandria database"}, "values": {"electronic_permittivity": 2.17, "refractive_index": 1.47, "principal_refractive_indices": [1.35, 1.509, 1.549], "birefringence": 0.198, "reflectance_below_the_gap": 0.036, "electronic_polarisability_Å3_per_formula_unit": 7.32, "electronic_permittivity_tensor": [[2.38, 0.05, 0.02], [0.05, 2.22, -0.17], [0.02, -0.17, 1.9]], "born_charges_e": [{"site": "Mo", "mean": 4.12, "tensor": [[5.52, 0.36, 0.38], [0.25, 4.14, -0.83], [0.21, -0.86, 2.7]]}, {"site": "N", "mean": 0.0, "tensor": [[0, 0, 0], [0, -0.01, 0], [0, 0.01, 0.02]]}, {"site": "F1", "mean": -0.97, "tensor": [[-0.61, -0.07, -0.04], [-0.05, -1.45, 0.63], [-0.02, 0.53, -0.84]]}, {"site": "F2", "mean": -1.09, "tensor": [[-2.15, -0.11, -0.14], [-0.08, -0.6, -0.21], [-0.08, -0.11, -0.53]]}]}, "ground_state": {"method": "r²SCAN+U+rVV10", "program": "dft", "energy_above_hull_meV_per_atom": 70, "magnetic_order": "antiferromagnetic"}, "notes_on_the_results": {"notes": ["The remaining notes are on the crystal's structure and ground state.", "A U works against bonds between atoms of Mo or W, and favours moments in their place. In this crystal, atoms of Mo or W have moments, and their polyhedra share edges or faces. Not all such neighbours really bond. But if these do, their moments, their couplings and the gap may be false, and a form with shorter bonds may be more stable.", "The gap in r²SCAN+U+rVV10 may be too narrow, but a U on Mo or W can also open a gap in a crystal that is really a metal."]}, "run_times": {"this_property": ["HSE06 single point (28 atoms, 12 k-points, spin-polarised): 7.2 min on 16 vCPUs (AMD EPYC).", "HSE06 DFPT permittivity and Born charges with their ground state (28 atoms, 12 k-points, further k-points of its own for the field's response, spin-polarised): 4.8 min on 32 vCPUs (AMD EPYC).", "Together these used 4.5 vCPU-hours."]}}